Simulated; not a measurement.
{"formula": "Fe2As3Te", "space_group": "Pm", "property": "magnetocrystalline anisotropy and orbital moments", "method": {"name": "r²SCAN with spin–orbit coupling, in the projected form, by second variation, summed by tetrahedra, without the spins' canting", "program": "dft", "known_error": "On 20 ferromagnetic metals in our tests, given their measured structures and orders, it had the measured easy direction for 16 and the anisotropy constant within a factor of two for 10, but another order can reverse its sign. r²SCAN has no unique form for spins that can tilt. On 60 random magnets with small cells, in the DFT code but with smearing, older PAW data and coarser k-meshes, the spin–orbit part in its multicollinear form, which we trust less, differed from the projected form's by a median of 21%, and had the other sign for 6."}, "notes": ["The anisotropy is for 0 K, and includes the dipolar energy. We haven't tested the orbital moments against measurements.", "The remaining notes are on the crystal's structure and ground state.", "r²SCAN can give a metal moments that are too large, or that the real one lacks, and can choose the wrong order."], "values": {"anisotropy_constant_MJ_per_m3": 0.29, "anisotropy_energy_meV_per_magnetic_atom": 0.092, "easy_axis": "[0.40 0 1]", "hard_axis": "[1 0 −0.29]", "direction_is_clear_of_the_k_point_error": true, "orbital_moments_μB": {"spins along [0.40 0 1]": {"Fe1": 0.049, "Fe2": 0.04}, "spins along b": {"Fe1": 0.031, "Fe2": 0.034}}}, "structure": {"cell": {"a": 5.226, "b": 3.201, "c": 6.077, "beta": 90.53}, "sites": [["Fe", "1a", 0, 0, 0], ["Fe", "1b", 0.4832, 0.5, 0.5137], ["As", "1a", 0.1732, 0, 0.3742], ["As", "1a", 0.8028, 0, 0.6398], ["As", "1b", 0.2836, 0.5, 0.8532], ["Te", "1b", 0.67, 0.5, 0.14]], "relaxed_in": "r²SCAN", "starting_structure": "a calculated one from the Open Quantum Materials Database"}, "ground_state": {"method": "r²SCAN", "program": "dft", "energy_above_hull_meV_per_atom": 51, "magnetic_order": "ferrimagnetic"}, "notes_on_the_results": {"notes": ["In the calculated order, spins are parallel out to 3.20 Å, and opposed in all of the Fe1–Fe2 pairs at 4.22 Å and in all at 4.30 Å. An element's sites are numbered as they come in the structure. The real crystal's pattern can be another.", "Spin–orbit coupling is added to the collinear state by second variation. In r²SCAN the spin moments within atomic spheres are Fe1 1.20, Fe2 −1.22 μB.", "The easiest direction is [0.40 0 1]. Spins along b cost 0.092 meV per magnetic atom more, and along [1 0 −0.29], the hardest, 0.205. The barrier between the first two is K = 0.289 MJ/m³, to within about 0.081 from the k-points and how they are summed.", "In meV per magnetic atom, the energy along b less that along [0.40 0 1] is made of +0.100 from spin–orbit coupling in second variation with smearing, +0.001 from removing the smearing and −0.010 from the dipolar fields between the atoms (without a sample's shape). Half the change in each element's spin–orbit energy is Fe +0.002, As −0.008, Te +0.101. That splits what two elements cause together equally between them, and would add up to the first part if second order were exact.", "Orbital moments are means over a site's atoms, projected on orthogonalised (Löwdin) atomic orbitals, in second variation, and positive where parallel to the atom's spin.", "The dipolar part is summed over the spin density of the run without spin–orbit coupling. It leaves out each atom's field on itself, taking an atom to be all the points that lie nearest to it.", "In its projected form, r²SCAN sees the spin density only along the direction that is being tested, so a tilt of the spins away from that direction has no exchange field. Symmetry lets the spins cant when they lie along some of these directions. The projected form leaves out the energy of that canting, which can exceed the whole anisotropy, and reverse its sign.", "The finest k-mesh has 9,720 points. The directions' energies are summed on it by tetrahedra, which have no smearing but converge more slowly with the k-mesh. The density, the spin and orbital moments and the elements' shares have a Gaussian smearing of 0.1 eV. The PAW data and the cutoff, of 561 eV, are the defaults of the DFT code.", "The remaining notes are on the crystal's structure and ground state.", "Its opposed Fe moments are equal, as in an antiferromagnet, and it counts as ferrimagnetic only because no symmetry relates their sites."]}, "run_times": {"this_property": ["r²SCAN single point (6 atoms, 360 k-points, spin-polarised): 43 s on 4 vCPUs (Intel Xeon).", "NumPy and SciPy, dipolar sum over the spin density: 4 s on 4 vCPUs (Intel Xeon).", "r²SCAN single point with force-theorem magnetic anisotropy, continued from the converged state, 2 runs (6 atoms, 360 k-points, spin-polarised): 6.0 min (2,880-point k-mesh for the non-self-consistent bands) and 17 min (9,720-point k-mesh for the non-self-consistent bands) on 4 vCPUs (Intel Xeon).", "Together these used 96 vCPU-minutes."]}}